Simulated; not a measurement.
{"formula": "Cs3BiBr6", "space_group": "P4_2/m", "property": "effective masses", "method": {"name": "r²SCAN+rVV10 without spin–orbit coupling or phonons, as the bare bands' conductivity masses, averaged over each edge's carriers at 300 K", "program": "The DFT code and BoltzTraP2 26.3.1"}, "notes": ["A carrier's mass is the harmonic mean over directions.", "The distance to the next band is the least at one k-point, among the states within 0.1 eV of the edge.", "Spin–orbit coupling on its heavy atoms can change the masses markedly.", "The remaining notes are on the crystal's structure and ground state.", "Without spin–orbit coupling, the gap in r²SCAN+rVV10 of a compound of Pb, Bi or Po can be far wider than the real one, as it is in PbTe and Bi₂Te₃.", "With spin–orbit coupling a gap in r²SCAN+rVV10 is usually too narrow, so it needn't be nearer the real one than the gap without."], "caution": "Some of these results are doubtful; see the notes after them.", "structure": {"cell": {"a": 9.798, "c": 8}, "sites": [["Cs", "2a", 0, 0, 0], ["Cs", "4j", 0.4078, 0.2344, 0], ["Bi", "2c", 0, 0.5, 0], ["Br", "4j", 0.2804, 0.5782, 0], ["Br", "8k", 0.068, 0.3024, 0.2514]], "relaxed_in": "r²SCAN+rVV10", "starting_structure": "a calculated one from the Open Quantum Materials Database"}, "values": {"electron_mass_mₑ": 0.84, "electron_masses_by_direction_mₑ": {"in the ab plane": 1.5, "along c": 0.45}, "electron_density_of_states_mass_mₑ": 0.88, "effective_density_of_conduction_states_at_300_K_per_cm3": 2.1e+19, "conduction_bottom_at": "M", "distance_to_the_next_conduction_band_eV": 0.09, "hole_mass_mₑ": 5.6, "hole_masses_by_direction_mₑ": {"in the ab plane": 22, "along c": 2.2}, "hole_density_of_states_mass_mₑ": 9.2, "effective_density_of_valence_states_at_300_K_per_cm3": 7e+20, "valence_top_at": "R", "distance_to_the_next_valence_band_eV": 0.0}, "ground_state": {"method": "r²SCAN+rVV10", "program": "dft", "energy_above_hull_meV_per_atom": 0, "magnetic_order": "none"}, "notes_on_the_results": {"on_the_method": {"known_error": "We have no test on bands as narrow as its holes', whose masses depend strongly on the functional, and whose real carriers often hop as small polarons."}}, "run_times": {"this_property": ["r²SCAN+rVV10 single point with band energies, 6 runs (20 atoms, 3×3×3 k-mesh): from 8 s (bands at 15 k-points) to 99 s (bands at 320 k-points) on 16 vCPUs (Intel Xeon), summing to 5.1 min.", "BoltzTraP2, band interpolation and Boltzmann transport (20 atoms, 13 bands, 317 irreducible k-points): 6 s on 4 vCPUs (Intel Xeon).", "Together these used 82 vCPU-minutes."]}}